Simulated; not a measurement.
{"formula": "HfIr2Pd", "space_group": "P4/mmm", "property": "Mössbauer parameters", "of": {"nucleus": "193Ir"}, "method": {"name": "r²SCAN", "program": "dft", "known_error": "These runs use's own PAW data, which differ from the ground state's."}, "notes": ["Spin–orbit coupling is left out, which can move the gradients at and beside Hf and Ir. In our tests it moved some heavy elements' by next to nothing, and Bi's in Bi₂Se₃ by over half."], "structure": {"cell": {"a": 3.979, "c": 3.898}, "sites": [["Hf", "1a", 0, 0, 0], ["Ir", "2e", 0, 0.5, 0.5], ["Pd", "1c", 0.5, 0.5, 0]], "relaxed_in": "r²SCAN", "starting_structure": "a calculated one from the Alexandria database"}, "values": {"sites": {"Ir": {"isomer_shift_mm_per_s": 0.51, "quadrupole_splitting_mm_per_s": 1.29, "Vzz_1e21_V_per_m2": 8.19, "asymmetry": 0.39, "Vzz_axis": "along c"}}}, "ground_state": {"method": "r²SCAN", "program": "dft", "energy_above_hull_meV_per_atom": 85, "magnetic_order": "none"}, "notes_on_the_results": {"notes": ["The parameters are for atoms at rest. Velocities are for the γ ray of 73 keV. The splitting has the sign of eQVzz, for the ground level's tabulated quadrupole moment Q of +751 mb (Stone, IAEA, INDC(NDS)-0833, 2021).", "By Löwdin's projections in the DFT code, Ir's d orbitals hold 7.97 electrons, and dxy + dx²−y² − (dxz + dyz)/2 − dz² is −0.09, with z along the axis of Vzz. These counts move charge from anions to cations, so they compare only between sites with like neighbours, and to about 0.03 electron. A positive imbalance makes Vzz more positive, but uneven p orbitals, which aren't counted, often outweigh it.", "The isomer shift is against Ir metal, from the density at the nucleus by a straight line that is fitted to the measured shifts of 7 sites. So few sites make the known error itself unsure, and five of them are complex ions, which we calculated in salts of our own choice."]}, "run_times": {"this_property": ["r²SCAN single point with electric field gradients (4 atoms, 15,680 k-points): 1.8 min on 4 vCPUs (Intel Xeon).", "r²SCAN single point with electric field gradients on a coarser k-mesh as a check (4 atoms, 6,300 k-points): 48 s on 4 vCPUs (Intel Xeon).", "r²SCAN single point (4 atoms, 3,528 k-points): 29 s on 4 vCPUs (AMD EPYC).", "Together these used 12 vCPU-minutes."]}}